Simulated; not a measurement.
{"formula": "MnNiPtAl", "space_group": "I-4m2", "property": "magnetocrystalline anisotropy and orbital moments", "method": {"name": "r²SCAN with spin–orbit coupling, in the projected form, by second variation, summed by tetrahedra", "program": "dft", "known_error": "On 20 ferromagnetic metals in our tests, given their measured structures and orders, it had the measured easy direction for 16 and the anisotropy constant within a factor of two for 10, but another order can reverse its sign. r²SCAN has no unique form for spins that can tilt. On 60 random magnets with small cells, in the DFT code but with smearing, older PAW data and coarser k-meshes, the spin–orbit part in its multicollinear form, which we trust less, differed from the projected form's by a median of 21%, and had the other sign for 6. In the projected form, second variation came within 10% of self-consistent runs for 56 of the 58 of those that had both."}, "notes": ["The anisotropy is for 0 K, and includes the dipolar energy. We haven't tested the orbital moments against measurements.", "The remaining notes are on the crystal's structure and ground state.", "r²SCAN can give a metal moments that are too large, or that the real one lacks, and can choose the wrong order."], "caution": "Some of these results are doubtful; see the notes after them.", "values": {"anisotropy_constant_MJ_per_m3": -0.11, "anisotropy_energy_meV_per_magnetic_atom": -0.019, "easy_plane_at_right_angles_to": "c", "direction_is_clear_of_the_k_point_error": false, "spin_magnetisation_T": 1.0, "orbital_moments_μB": {"spins along c": {"Mn": 0.031, "Ni": 0.029, "Pt": 0.05, "Al": -0.006}, "spins along a": {"Mn": 0.023, "Ni": 0.02, "Pt": 0.035, "Al": -0.004}}}, "structure": {"cell": {"a": 3.977, "c": 6.768}, "sites": [["Mn", "2a", 0, 0, 0], ["Ni", "2c", 0, 0.5, 0.25], ["Pt", "2d", 0, 0.5, 0.75], ["Al", "2b", 0, 0, 0.5]], "relaxed_in": "r²SCAN", "starting_structure": "a calculated one from the Alexandria database"}, "ground_state": {"method": "r²SCAN", "program": "dft", "energy_above_hull_meV_per_atom": 6, "magnetic_order": "ferromagnetic"}, "notes_on_the_results": {"notes": ["Spin–orbit coupling is added to the collinear state by second variation. In r²SCAN the spin moments within atomic spheres are Mn 3.80, Ni 0.64, Pt 0.24, Al −0.04 μB. The magnetic atoms are taken to be those of Mn and Ni.", "The spins come out lying in the plane at right angles to c. Along c they cost 0.0188 meV per magnetic atom more, so K = −0.112 MJ/m³, to within about 0.101 from the k-points and how they are summed. K is too near its error, so which direction is easier isn't settled.", "In meV per magnetic atom, the energy along a less that along c is made of −0.0177 from spin–orbit coupling in second variation with smearing, −0.0056 from removing the smearing and +0.0045 from the dipolar fields between the atoms (without a sample's shape). Half the change in each element's spin–orbit energy is Mn −0.0092, Ni −0.0656, Pt +0.0791, Al −0.0027. That splits what two elements cause together equally between them, and would add up to the first part if second order were exact. Here the shares add up to +0.0016, which is far from it, so they are at best a rough guide to which element causes the anisotropy.", "Orbital moments are means over a site's atoms, projected on orthogonalised (Löwdin) atomic orbitals, in second variation, and positive where parallel to the atom's spin.", "The anisotropy field 2|K|/M would be 0.282 T, but no field, magnetic hardness or energy product is given as a value, since K's sign isn't settled.", "The elements' parts nearly cancel, so second variation may be far off a self-consistent result.", "The dipolar part is summed over the spin density of the run without spin–orbit coupling. It leaves out each atom's field on itself, taking an atom to be all the points that lie nearest to it.", "In its projected form, r²SCAN sees the spin density only along the direction that is being tested, so a tilt of the spins away from that direction has no exchange field.", "By the DFT code's own check, second variation's spin–orbit part may be off even in sign, through terms of higher order in the coupling or too coarse a k-mesh.", "The finest k-mesh has 23,328 points. The directions' energies are summed on it by tetrahedra, which have no smearing but converge more slowly with the k-mesh. The density, the spin and orbital moments and the elements' shares have a Gaussian smearing of 0.1 eV. The PAW data and the cutoff, of 627 eV, are the defaults of the DFT code."]}, "run_times": {"this_property": ["r²SCAN single point (4 atoms, 864 k-points, spin-polarised): 16 s on 4 vCPUs (Intel Xeon).", "NumPy and SciPy, dipolar sum over the spin density: 2 s on 4 vCPUs (Intel Xeon).", "r²SCAN single point with force-theorem magnetic anisotropy, continued from the converged state, 2 runs (4 atoms, 864 k-points, spin-polarised): 1.7 min (6,912-point k-mesh for the non-self-consistent bands) and 4.0 min (23,328-point k-mesh for the non-self-consistent bands) on 4 vCPUs (Intel Xeon).", "Together these used 24 vCPU-minutes."]}}